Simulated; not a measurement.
{"formula": "Ca4Rh2Ag", "space_group": "I4/mmm", "property": "Bader charges", "method": {"name": "r²SCAN, with Bader's analysis of the density", "program": "our DFT code", "known_error": "In our tests on over 100 crystals, our DFT code's and VASP's mean charges of an element differed by 0.01 e in the median, and by about 0.3 e at most, in perchlorates, where our DFT code's match a calculation with all the electrons."}, "notes": ["A Bader charge is not an oxidation state: in a salt it's usually smaller, and in an alloy it also counts how the atoms share the space.", "Our own script averages the atoms' charges, and gives any maximum of the density on a bond between two like atoms of a non-metal or metalloid to those atoms.", "Electrons between the atoms, as in an electride, count as an atom's unless the density has a maximum there."], "values": {"mean_charges_e": {"Ca": 1.26, "Rh": -1.84, "Ag": -1.36}, "mean_basin_volumes_Å3": {"Ca": 15.3, "Rh": 37.0, "Ag": 34.9}}, "structure": {"cell": {"a": 7.059, "c": 6.822}, "sites": [["Ca", "8f", 0.25, 0.25, 0.25], ["Rh", "4c", 0, 0.5, 0], ["Ag", "2a", 0, 0, 0]], "relaxed_in": "r²SCAN", "starting_structure": "a calculated one from the Alexandria database"}, "ground_state": {"method": "r²SCAN", "program": "our DFT code", "energy_above_hull_meV_per_atom": 102, "magnetic_order": "none"}, "run_times": {"this_property": ["Our DFT code, r²SCAN single point with Bader charges (7 atoms, 8×8×8 k-mesh): 29 s on 4 vCPUs (Intel Xeon)."]}}